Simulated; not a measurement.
{"formula": "TlCeAlS4", "space_group": "P2_1/m", "property": "refractive index and optical absorption", "method": {"name": "r²SCAN+rVV10 by independent particles, moved to HSE06's gap, without excitons, local fields, phonons or spin–orbit coupling", "program": "dft", "known_error": "In our tests on 54 crystals with direct gaps over 1.2 eV, it missed the refractive index measured below the gap by 3% on average, while Abbe numbers were about a quarter too high, and absorption near the edge was often only half the measured."}, "notes": ["The onsets share the error of HSE06's gap. In our three tests on gaps that end in an empty f level, HSE06 without spin–orbit coupling lay 0 to 1.1 eV above the measured optical gap.", "The remaining notes are on the crystal's structure and ground state.", "r²SCAN leaves the 4f electron of trivalent Ce at the Fermi level, which can make an insulator a metal. A partly filled 4f shell has several states in r²SCAN, and a calculation can end in one that is up to 0.1 eV per atom above the lowest.", "Without spin–orbit coupling, a narrow gap in r²SCAN+rVV10 of a compound of Sb, Te, Hg or Tl can be too wide as well as too narrow."], "caution": "Some of these results are doubtful; see the notes after them.", "structure": {"cell": {"a": 6.506, "b": 6.466, "c": 8.646, "beta": 108.77}, "sites": [["Tl", "2e", 0.2364, 0.25, 0.4387], ["Ce", "2e", 0.2658, 0.25, 0.9438], ["Al", "2e", 0.7212, 0.25, 0.8195], ["S", "2e", 0.9245, 0.25, 0.6581], ["S", "2e", 0.9396, 0.25, 0.0797], ["S", "4f", 0.4851, 0.5096, 0.7889]], "relaxed_in": "r²SCAN+rVV10", "starting_structure": "a calculated one from the Alexandria database"}, "values": {"refractive_index_at_long_wavelengths": 2.79, "electronic_permittivity": 7.77, "refractive_index_at_589_nm": 3.38, "refractive_index_at_589_nm_by_polarisation": {"at 20° from c": 3.22, "along b": 3.59, "at 39° from a": 3.42}, "birefringence_at_long_wavelengths": 0.224, "birefringence_at_589_nm": 0.375, "abbe_number": null, "onset_of_direct_absorption_at_1_per_μm_eV": 1.38, "onset_above_band_gap_eV": 0.01, "onset_of_direct_absorption_at_10_per_μm_eV": 1.92, "direct_absorption_at_589_nm_per_μm": 21, "efficiency_of_an_ideal_solar_cell_0.5_μm_thick_by_direct_absorption_percent": 32.9}, "ground_state": {"method": "r²SCAN+rVV10", "program": "dft", "energy_above_hull_meV_per_atom": 82, "magnetic_order": "none"}, "notes_on_the_results": {"notes": ["Every transition is moved up by 0.79 eV, which makes the least direct gap 1.37 eV, as in HSE06. That is also its band gap.", "The transition across r²SCAN+rVV10's least direct gap, at Γ, is weak: its Kane energy 2|p|²/m is 0.13 eV, as a mean over polarisations. No transition at that point up to 3.0 eV higher has a mean Kane energy of 1 eV.", "Some polarisation reaches 1 per μm at 1.37 eV, and at 1.78 eV all of them do, a spread of 0.41 eV. The first polarisation lies at 4° from a and the last perpendicular to the ab plane, 88° apart.", "Up to 8 eV, the mean ε₂, smoothed by 0.1 eV, has peaks of 6.9 at 2.3 eV and 11 at 6.2 eV.", "Light of 589 nm lies above the direct gap, so the index there is the real part of a complex one, which we haven't tested and which can change fast with the wavelength. The mean index doesn't rise from 656 nm to 486, where it is 3.31 and 2.59, so it has no Abbe number.", "Sunlight (AM1.5G) offers 34.1 mA/cm² above the band gap of 1.37 eV, of which a film 500 nm thick on a mirror, with no reflection at its front, absorbs 33.4. With only the radiative loss of a perfect absorber with that gap, a film's efficiency would be 32.9%. That is as uncertain as the absorption near the edge.", "The shift exceeds the gap that it corrects, so the strength of the absorption near the edge is uncertain. If p, d or f levels of Tl form a band edge, spin–orbit coupling mixes them, which can brighten a weak or forbidden transition, though not one that parity forbids, and can shrink the spread between polarisations. r²SCAN+rVV10 misplaces the f levels of Ce, so the transitions from or to them are unreliable.", "Spin–orbit coupling, which is left out, narrows the least direct gap by 0.11 eV, and may move the onsets by as much.", "The remaining notes are on the crystal's structure and ground state.", "Its Ce comes out tetravalent, with no moment, which is doubtful in a compound without N, O, F or Cl: in our tests Ce was trivalent in all 30 such compounds that had a gap and a measured structure, though most of their formulas ask for that. So the real crystal, if it exists, may have moments on Ce, and then a narrower gap or none, whatever the method's usual error."]}, "run_times": {"this_property": ["HSE06 single point with band energies (14 atoms, 48 k-points, bands at 6 k-points): 2.0 min on 16 vCPUs (AMD EPYC).", "r²SCAN+rVV10 single point with independent-particle optics (14 atoms, 96 k-points, 140 bands, k·p interpolation between the k-points): 44 s on 16 vCPUs (Intel Xeon).", "r²SCAN+rVV10 single point with independent-particle optics (14 atoms, 96 k-points, 1 k-point for the optics, 46 empty bands): 20 s on 16 vCPUs (AMD EPYC).", "Together these used 50 vCPU-minutes."]}}